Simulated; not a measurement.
{"formula": "BaVSe3", "space_group": "Cmc2_1", "property": "plasma frequency and Fermi velocity", "method": {"name": "r²SCAN+rVV10", "program": "The DFT code and BoltzTraP2 26.3.1", "known_error": "In our tests on 28 metals, its plasma frequencies missed the measured ones by 13% in the median and were mostly too high, most of all in the magnets Fe and FeSn, at 1.7 and 2.6 times the measured."}, "notes": ["BoltzTraP2 interpolated the bands from 368 irreducible k-points. The sums over the Fermi surface are at 300 K, without spin–orbit coupling. The plasma frequency is Drude's, unscreened. All electrons are taken to have one mean free path λ, which isn't calculated. Correlations that make electrons heavier are left out.", "These are the figures of the magnetic order that is given, and can change much with that order.", "The remaining notes are on the crystal's structure and ground state.", "r²SCAN+rVV10 can give a metal moments that are too large, or that the real one lacks, and can choose the wrong order."], "caution": "Some of these results are doubtful; see the notes after them.", "values": {"plasma_frequency_eV": 0.27, "rms_fermi_velocity_1e5_m_per_s": 1.72, "resistivity_times_mean_free_path_1e-16_ohm_m2": null, "lowest_plasma_frequency_eV": 0.25, "highest_plasma_frequency_eV": 0.29, "resistivity_times_mean_free_path_along_best_axis_1e-16_ohm_m2": null, "resistivity_times_mean_free_path_along_worst_axis_1e-16_ohm_m2": null, "spin_polarisation_of_current_percent": 95}, "structure": {"cell": {"a": 7.103, "b": 11.937, "c": 5.901}, "sites": [["Ba", "4a", 0, 0.1613, 0], ["V", "4a", 0, 0.4717, 0.2717], ["Se", "4a", 0, 0.3235, 0.5162], ["Se", "8b", 0.2445, 0.4179, 0.9889]], "relaxed_in": "r²SCAN+rVV10", "starting_structure": "a calculated one from the Open Quantum Materials Database"}, "ground_state": {"method": "r²SCAN+rVV10", "program": "dft", "energy_above_hull_meV_per_atom": 0, "magnetic_order": "ferromagnetic"}, "notes_on_the_results": {"notes": ["The plasma frequency is 0.29 eV along b, 0.26 along c and 0.25 along a, with a root mean square of 0.27.", "The resistivity times λ is 1100 × 10⁻¹⁶ Ω m² along b, 1400 along c and 1400 along a, with a harmonic mean of 1300. A product of over 999 isn't given as a value, since it is only rough, and the k-mesh's noise can make it far too low.", "The mean plasma frequency is 0.26 eV for the majority spin and 0.04 eV for the minority spin, which add in squares. In these sums the two spins have 0.02 and 0.00 states per eV and atom. With one relaxation time, the current's spin polarisation is 95%, in favour of the majority spin.", "In this method it has few carriers, whose number rests on a slight overlap of the bands, so these figures are only rough.", "The remaining notes are on the crystal's structure and ground state.", "The ground state's bands, in r²SCAN+rVV10, touch or overlap only slightly, and that functional can close a real gap."]}, "run_times": {"this_property": ["r²SCAN+rVV10 single point with band energies, 5 runs (10 atoms, 448 k-points, spin-polarised): from 32 s (bands at 58 k-points) to 61 s (bands at 320 k-points) on 16 vCPUs (AMD EPYC), summing to 4.2 min.", "BoltzTraP2, band interpolation and Boltzmann transport, 3 runs (10 atoms, 9 bands): from 3 s (58 irreducible k-points) to 3 s (368 irreducible k-points) on 4 vCPUs (Intel Xeon), summing to 9 s.", "Together these used 67 vCPU-minutes."]}}